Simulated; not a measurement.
{"formula": "TlPdH2Cl8", "space_group": "P-1", "property": "electric field gradients and quadrupole couplings", "method": {"name": "r²SCAN+rVV10", "program": "dft", "known_error": "In our tests on 74 crystals, none a known magnet or with a U, 83 quadrupole couplings lay typically 10% from the measured ones, but small ones can be far off, and in four salts with nearly degenerate d orbitals Fe's Mössbauer splittings were mostly 1.6 to 3 times too large."}, "notes": ["The gradients are for atoms at rest. Vzz is the tensor's principal value of largest size. A coupling is the size of eQVzz/h, for the isotope's tabulated quadrupole moment Q (Stone, IAEA, INDC(NDS)-0833, 2021). A site's number counts its element's sites in the structure's order.", "Spin–orbit coupling is left out, which can move the gradients at and beside Tl. In our tests it moved some heavy elements' by next to nothing, and Bi's in Bi₂Se₃ by over half.", "We haven't compared a gradient at Tl with measurement, so the known error doesn't cover it.", "The gradients are those of the magnetic state, whose order, uneven filling of the orbitals or slight distortion can give a site a gradient or an asymmetry that the structure's symmetry forbids. Where it makes a site's atoms differ, the largest is given. An NQR line leaves out the hyperfine field of that order, which would split it.", "Our tests had no ²H.", "The remaining notes are on the crystal's structure and ground state.", "Without a U, the gap in r²SCAN+rVV10 of a compound with moments on an open d shell can be several times too narrow.", "r²SCAN+rVV10 can choose the wrong magnetic order, or give one to a crystal that really has none."], "caution": "Some of these results are doubtful; see the notes after them.", "structure": {"cell": {"a": 5.972, "b": 6.365, "c": 7.259, "alpha": 93.87, "beta": 90.64, "gamma": 92.17}, "sites": [["Tl", "1a", 0, 0, 0], ["Pd", "1b", 0, 0, 0.5], ["H", "2i", 0.2515, 0.6792, 0.2169], ["Cl", "2i", 0.2309, 0.1848, 0.2569], ["Cl", "2i", 0.2275, 0.7109, 0.4678], ["Cl", "2i", 0.2401, 0.1505, 0.7367], ["Cl", "2i", 0.2678, 0.6631, 0.0249]], "relaxed_in": "r²SCAN+rVV10", "starting_structure": "a calculated one from the Alexandria database"}, "values": {"sites": {"Tl": {"Vzz_1e21_V_per_m2": -20.6, "asymmetry": 0.9}, "Pd": {"Vzz_1e21_V_per_m2": null}, "H": {"Vzz_1e21_V_per_m2": 1.04, "asymmetry": 0.15, "isotope": "2H", "quadrupole_coupling_size_MHz": 0.072, "highest_NQR_line_MHz": 0.056}, "Cl1": {"Vzz_1e21_V_per_m2": -17.4, "asymmetry": 0.64, "Vzz_axis": "at 90° to its shortest bond (to Tl)", "isotope": "35Cl", "quadrupole_coupling_size_MHz": 34.5, "highest_NQR_line_MHz": 18.4}, "Cl2": {"Vzz_1e21_V_per_m2": 22.7, "asymmetry": 0.62, "Vzz_axis": "at 75° to the line to its nearest atom, an H", "isotope": "35Cl", "quadrupole_coupling_size_MHz": 44.8, "highest_NQR_line_MHz": 23.8}, "Cl3": {"Vzz_1e21_V_per_m2": -19.1, "asymmetry": 0.62, "Vzz_axis": "at 90° to its shortest bond (to Pd)", "isotope": "35Cl", "quadrupole_coupling_size_MHz": 37.8, "highest_NQR_line_MHz": 20.1}, "Cl4": {"Vzz_1e21_V_per_m2": 18.4, "asymmetry": 0.84, "Vzz_axis": "along c (towards a neighbouring H)", "isotope": "35Cl", "quadrupole_coupling_size_MHz": 36.3, "highest_NQR_line_MHz": 20.2}}}, "ground_state": {"method": "r²SCAN+rVV10", "program": "dft", "energy_above_hull_meV_per_atom": 34, "magnetic_order": "antiferromagnetic"}, "notes_on_the_results": {"notes": ["In 10²¹ V/m², Vzz comes out as −5.9 (asymmetry 0.04) at Pd. That isn't given as a value, since it's what is left of large parts that cancel, on which our codes have disagreed.", "By Löwdin's projections, Cl2's p orbital along the axis of Vzz holds 1.55 electrons, and the two across it 1.90 each on average; Cl3's p orbital along the axis of Vzz holds 1.97 electrons, and the two across it 1.67 each on average; Cl4's p orbital along the axis of Vzz holds 1.50 electrons, and the two across it 1.88 each on average. These counts move charge from anions to cations, so they compare only between sites with like neighbours, and to about 0.03 electron. In our tests such counts followed large changes of a gradient, but not always those of about 10%.", "Where the asymmetry is near 1, Vzz's sign and axis say little."]}, "run_times": {"this_property": ["r²SCAN+rVV10 single point with electric field gradients (24 atoms, 72 k-points, spin-polarised): 66 s on 16 vCPUs (Intel Xeon).", "r²SCAN+rVV10 single point (24 atoms, 72 k-points, spin-polarised): 86 s on 16 vCPUs (Intel Xeon).", "Together these used 41 vCPU-minutes."]}}